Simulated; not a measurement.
{"formula": "Cs2IF", "space_group": "P4/nmm", "property": "refractive index and optical absorption", "method": {"name": "r²SCAN+rVV10 by independent particles, moved to HSE06's gap, without excitons, local fields, phonons or spin–orbit coupling", "program": "dft", "known_error": "In our tests on 54 crystals with direct gaps over 1.2 eV, it missed the refractive index measured below the gap by 3% on average, while Abbe numbers were about a quarter too high, and absorption near the edge was often only half the measured."}, "notes": ["The onsets rest on HSE06's gap, which is too narrow in such halides, and leave out excitons, which lower a real edge and so take back part of that error. In our tests on five, that gap lay from 1.5 eV under the measured edge of absorption to 0.3 above it.", "The remaining notes are on the crystal's structure and ground state.", "The gap of a halide in r²SCAN+rVV10 is typically 25 to 35% too narrow, by our tests.", "With spin–orbit coupling a gap in r²SCAN+rVV10 is usually too narrow, so it needn't be nearer the real one than the gap without."], "caution": "Some of these results are doubtful; see the notes after them.", "values": {"refractive_index_at_long_wavelengths": 1.67, "electronic_permittivity": 2.78, "refractive_index_at_589_nm": 1.7, "refractive_index_at_589_nm_by_polarisation": {"across c": 1.7, "along c": 1.69}, "birefringence_at_long_wavelengths": 0.011, "birefringence_at_589_nm": 0.013, "abbe_number": 33, "onset_of_direct_absorption_at_1_per_μm_eV": 5.2, "onset_above_band_gap_eV": 0.04, "onset_of_direct_absorption_at_10_per_μm_eV": 5.54, "direct_absorption_at_589_nm_per_μm": 0, "efficiency_of_an_ideal_solar_cell_0.5_μm_thick_by_direct_absorption_percent": 0.0}, "structure": {"origin_choice": 2, "cell": {"a": 5.487, "c": 10.773}, "sites": [["Cs", "2a", 0.75, 0.25, 0], ["Cs", "2c", 0.25, 0.25, 0.3421], ["I", "2c", 0.25, 0.25, 0.7067], ["F", "2c", 0.25, 0.25, 0.0894]], "relaxed_in": "r²SCAN+rVV10", "starting_structure": "a calculated one from the Alexandria database"}, "ground_state": {"method": "r²SCAN+rVV10", "program": "dft", "energy_above_hull_meV_per_atom": 13, "magnetic_order": "none"}, "notes_on_the_results": {"notes": ["Every transition is moved up by 0.56 eV, which makes the least direct gap 5.16 eV, as in HSE06. That is also its band gap.", "The transition across r²SCAN+rVV10's least direct gap, at Γ, is allowed: its Kane energy 2|p|²/m is 6.04 eV, as a mean over polarisations (6.9 across c and 4.3 along c). That is summed over the 5 transitions within about 0.03 eV of the lowest.", "The polarisations' onsets lie close together: their spread, from where one reaches 1 per μm to where all do, is 0.03 eV.", "Up to 12 eV, the mean ε₂, smoothed by 0.1 eV, has peaks of 2.9 at 6.3 eV, 3.8 at 7.4 eV and 3.4 at 8.4 eV.", "Spin–orbit coupling, which is left out, narrows the least direct gap by 0.33 eV, and may move the onsets by as much."]}, "run_times": {"this_property": ["HSE06 single point with band energies (8 atoms, 18 k-points, bands at 4 k-points): 18 s on 16 vCPUs (Intel Xeon).", "r²SCAN+rVV10 single point with independent-particle optics (8 atoms, 75 k-points, 97 bands, k·p interpolation between the k-points): 46 s on 4 vCPUs (Intel Xeon).", "r²SCAN+rVV10 single point with independent-particle optics (8 atoms, 75 k-points, 1 k-point for the optics, 29 empty bands): 31 s on 4 vCPUs (Intel Xeon).", "Together these used 9.9 vCPU-minutes."]}}